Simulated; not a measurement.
{"formula": "TiRhBi", "space_group": "F-43m", "property": "effective masses", "method": {"name": "r²SCAN without spin–orbit coupling or phonons, as the bare bands' conductivity masses, averaged over each edge's carriers at 300 K", "program": "The DFT code and BoltzTraP2 26.3.1", "known_error": "We have no test on the edges of a gap that may lie between d levels, whose masses depend strongly on the functional."}, "notes": ["The distance to the next band is the least at one k-point, among the states within 0.1 eV of the edge.", "Spin–orbit coupling on its heavy atoms can change the masses markedly.", "Spin–orbit coupling splits a degenerate valence top, and in our tests on nine cubic crystals made the holes' density-of-states mass 1.8 times lighter."], "caution": "The crystal's structure or ground state is in some doubt; see the notes after the results.", "values": {"electron_mass_mₑ": 0.92, "electron_density_of_states_mass_mₑ": 2.0, "effective_density_of_conduction_states_at_300_K_per_cm3": 6.8e+19, "conduction_bottom_at": "X", "distance_to_the_next_conduction_band_eV": 0.02, "hole_mass_mₑ": 0.9, "hole_density_of_states_mass_mₑ": 2.6, "effective_density_of_valence_states_at_300_K_per_cm3": 1.1e+20, "valence_top_at": "Γ", "distance_to_the_next_valence_band_eV": 0.0}, "structure": {"cell": {"a": 6.231}, "sites": [["Ti", "4a", 0, 0, 0], ["Rh", "4c", 0.25, 0.25, 0.25], ["Bi", "4b", 0.5, 0.5, 0.5]], "relaxed_in": "r²SCAN", "starting_structure": "a calculated one from the Open Quantum Materials Database"}, "ground_state": {"method": "r²SCAN", "program": "dft", "energy_above_hull_meV_per_atom": 0, "magnetic_order": "none"}, "notes_on_the_results": {"notes": ["Three bands meet at the valence top.", "The remaining notes are on the crystal's structure and ground state.", "Spin–orbit coupling narrows the gap in r²SCAN little, if at all. In our tests on such compounds of Pb, Bi or Po, that gap was typically 20 to 30% narrower than HSE06's, which may itself be too wide."]}, "run_times": {"this_property": ["r²SCAN single point with band energies, 7 runs (3 atoms, 7×7×7 k-mesh): from 4 s (bands at 1 k-point) to 11 s (bands at 320 k-points) on 4 vCPUs (AMD EPYC), summing to 50 s.", "BoltzTraP2, band interpolation and Boltzmann transport (3 atoms, 5 bands, 671 irreducible k-points): 43 s on 4 vCPUs (AMD EPYC).", "Together these used 6.2 vCPU-minutes."]}}